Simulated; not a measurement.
{"formula": "GaAl3N4", "space_group": "Cm", "property": "infrared spectrum", "method": {"name": "r²SCAN, from the harmonic vibrations at Γ and the Born charges", "program": "dft", "known_error": "In our tests of r²SCAN on 200 measured infrared and Raman lines of 41 crystals, half of the frequencies were within 1.6% and nine in ten within 7%, soft ones worst, but no intensity was compared with a measurement."}, "notes": ["By symmetry, the optical modes are 14A′ + 7A″, seen in both Raman and infrared spectra.", "The lines are at their harmonic, transverse frequencies. Stability away from Γ wasn't calculated. Intensities are areas, averaged over directions and for a mole of the formula as it's written. A relative one has the largest as 100. Brackets give the direction of the field that is absorbed. Only the main shares of the kinetic energy are given. A line with no motion named may still stretch bonds.", "The remaining notes are on the crystal's structure and ground state.", "The gap in r²SCAN is typically 20 to 30% too narrow, by our tests."], "caution": "Some of these results are doubtful; see the notes after them.", "structure": {"cell": {"a": 11.437, "b": 3.125, "c": 5.41, "beta": 118.23}, "sites": [["Ga", "2a", 0, 0, 0], ["Al", "2a", 0.2479, 0, 0.5825], ["Al", "2a", 0.4992, 0, 0.4999], ["Al", "2a", 0.7503, 0, 0.0836], ["N", "2a", 0.1937, 0, 0.1936], ["N", "2a", 0.4357, 0, 0.7633], ["N", "2a", 0.6886, 0, 0.6899], ["N", "2a", 0.9389, 0, 0.2791]], "relaxed_in": "r²SCAN", "starting_structure": "an ordered model of a disordered alloy, made by putting other elements into a structure from the Materials Project or the Crystallography Open Database and relaxing it with the learned potential PET-OMat"}, "values": {"infrared_active_lines": 21, "strongest_line_cm-1": 606, "its_intensity_km_per_mol": 2137, "total_intensity_km_per_mol": 8121, "highest_polar_longitudinal_frequency_cm-1": 883, "lines": [{"frequency_cm-1": 191, "symmetry": "A″ (∥ b)", "relative_intensity": 0, "raman_active": true, "kinetic_energy": "Ga 51%, Al 31%, N 18%"}, {"frequency_cm-1": 204, "symmetry": "A′ (⊥ b)", "relative_intensity": 0, "raman_active": true, "kinetic_energy": "Al 42%, Ga 36%, N 21%"}, {"frequency_cm-1": 227, "symmetry": "A′ (⊥ b)", "relative_intensity": 0, "raman_active": true, "kinetic_energy": "Ga 44%, Al 39%, N 17%"}, {"frequency_cm-1": 269, "symmetry": "A″ (∥ b)", "relative_intensity": 0, "raman_active": true, "kinetic_energy": "Al 69%, N 26%"}, {"frequency_cm-1": 271, "symmetry": "A′ (⊥ b)", "relative_intensity": 0, "raman_active": true, "kinetic_energy": "Al 73%, N 25%"}, {"frequency_cm-1": 303, "symmetry": "A″ (∥ b)", "relative_intensity": 0, "raman_active": true, "kinetic_energy": "Al 76%, N 23%"}, {"frequency_cm-1": 474, "symmetry": "A′ (⊥ b)", "relative_intensity": 7, "raman_active": true, "kinetic_energy": "Al 47%, N 29%, Ga 25%"}, {"frequency_cm-1": 490, "symmetry": "A′ (⊥ b)", "relative_intensity": 6, "raman_active": true, "kinetic_energy": "Al 63%, Ga 21%, N 16%"}, {"frequency_cm-1": 568, "symmetry": "A′ (⊥ b)", "relative_intensity": 0, "raman_active": true, "kinetic_energy": "Al 91%"}, {"frequency_cm-1": 594, "symmetry": "A″ (∥ b)", "relative_intensity": 29, "raman_active": true, "kinetic_energy": "N 89%", "motion": "stretches Ga–N"}, {"frequency_cm-1": 606, "symmetry": "A′ (⊥ b)", "relative_intensity": 100, "raman_active": true, "kinetic_energy": "N 62%, Al 37%", "motion": "stretches Al–N"}, {"frequency_cm-1": 634, "symmetry": "A′ (⊥ b)", "relative_intensity": 31, "raman_active": true, "kinetic_energy": "N 67%, Al 32%", "motion": "stretches Al–N"}, {"frequency_cm-1": 650, "symmetry": "A″ (∥ b)", "relative_intensity": 30, "raman_active": true, "kinetic_energy": "N 73%, Al 27%", "motion": "stretches Al–N"}, {"frequency_cm-1": 653, "symmetry": "A′ (⊥ b)", "relative_intensity": 17, "raman_active": true, "kinetic_energy": "N 71%, Al 28%", "motion": "stretches Al–N"}, {"frequency_cm-1": 660, "symmetry": "A′ (⊥ b)", "relative_intensity": 90, "raman_active": true, "kinetic_energy": "N 66%, Al 34%", "motion": "stretches Al–N"}, {"frequency_cm-1": 665, "symmetry": "A″ (∥ b)", "relative_intensity": 14, "raman_active": true, "kinetic_energy": "N 73%, Al 27%", "motion": "stretches Al–N"}, {"frequency_cm-1": 677, "symmetry": "A″ (∥ b)", "relative_intensity": 48, "raman_active": true, "kinetic_energy": "N 71%, Al 29%", "motion": "stretches Al–N"}, {"frequency_cm-1": 680, "symmetry": "A′ (⊥ b)", "relative_intensity": 4, "raman_active": true, "kinetic_energy": "N 70%, Al 30%", "motion": "stretches Al–N"}, {"frequency_cm-1": 724, "symmetry": "A′ (⊥ b)", "relative_intensity": 2, "raman_active": true, "kinetic_energy": "N 99%", "motion": "stretches Ga–N and Al–N"}, {"frequency_cm-1": 730, "symmetry": "A′ (⊥ b)", "relative_intensity": 0, "raman_active": true, "kinetic_energy": "N 98%", "motion": "stretches Al–N"}, {"frequency_cm-1": 732, "symmetry": "A′ (⊥ b)", "relative_intensity": 1, "raman_active": true, "kinetic_energy": "N 98%", "motion": "stretches Al–N"}]}, "ground_state": {"method": "r²SCAN", "program": "dft", "energy_above_hull_meV_per_atom": 5, "magnetic_order": "none"}, "notes_on_the_results": {"notes": ["The second strongest line, at 660 cm⁻¹, is 90% as strong as the strongest, so a small error could make them change places.", "The Born charges, as means over directions and each element's atoms, are 2.58 for Ga, 2.60 for Al and −2.60 for N."]}, "run_times": {"this_property": ["r²SCAN DFPT Γ-point phonons, permittivity and Born charges with their ground state (8 atoms, 120 k-points, further k-points of its own for the field's response): 43 s on 4 vCPUs (Intel Xeon Platinum 8488C)."]}}